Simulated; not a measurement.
{"formula": "Al4CO4", "space_group": "Cmc2_1", "property": "point defect", "of": {"defect": "F on O's site", "site": ["O", "4a", 0, 0.4418, 0.7008]}, "method": {"name": "HSE06 supercell at one k-point, with the atoms held where r²SCAN left them after a search in PBEsol, and corrected for its size", "program": "VASP 6.6.1, with our DFT code for the band gap and the permittivities, and pydefect 0.10.1 for the correction", "known_error": "Twenty donors' levels were 0.13 eV from measured ones on average, but the eight deeper than 0.1 eV were 0.3 off and the worst 1.2."}, "notes": ["Charges from +1 to −1 were calculated, in a supercell of 72 atoms whose images lie 10.3 Å apart. There, at one mean-value k-point, away from Γ, VASP relaxed twelve defect structures with PBEsol, and then, with r²SCAN, the best at each charge that the defect held. A relaxation stops, often at its first step in the second functional, once it is predicted to gain under 4 meV more in the first or 8 meV in the second, and that gain is counted. One that runs out of steps may have up to 50 meV left. The size correction (after Kumagai and Oba) uses a static permittivity of 5.7 to 6.3 by axis. Of three sites it is on the one that is lowest at a charge of +1, by 0.02 and 0.15 eV in PBEsol. Its other charges were started only there, and on another site its levels may differ.", "Only the nearest neighbours are listed, so longer bonds may be left out.", "The remaining notes are on the crystal's structure and ground state.", "The gap in r²SCAN is typically 20 to 30% too narrow, by our tests."], "caution": "Some of these results are doubtful; see the notes after them.", "structure": {"cell": {"a": 5.738, "b": 8.539, "c": 9.095}, "sites": [["Al", "4a", 0, 0.0619, 0], ["Al", "4a", 0, 0.3986, 0.0804], ["Al", "8b", 0.2288, 0.3359, 0.7904], ["C", "4a", 0, 0.1952, 0.1747], ["O", "4a", 0, 0.1952, 0.8448], ["O", "4a", 0, 0.4418, 0.7008], ["O", "8b", 0.2449, 0.0652, 0.4661]], "relaxed_in": "r²SCAN", "starting_structure": "a measured one from the Crystallography Open Database"}, "values": {"host_band_gap_eV": 5.18, "stable_charges": null, "transition_levels": [{"charges": "+1/-1", "above_valence_band_eV": null, "below_conduction_band_eV": null}]}, "ground_state": {"method": "r²SCAN", "program": "our DFT code", "energy_above_hull_meV_per_atom": 0, "magnetic_order": "none"}, "notes_on_the_results": {"notes": ["VASP then ran HSE06 on three of the defect's structures and on the perfect cell, with the atoms held. Those are the states that were stable in r²SCAN or might become so, and the hybrid hasn't tested any other charge. The valence-band top is the perfect cell's highest level, moved by r²SCAN's step from its k-point to the true top, and the gap of 5.2 eV is HSE06's by our DFT code.", "As the Fermi level rises through the gap, the defect's charge seems to go from +1 to −1. (+1/−1) isn't settled: at a charge of 0, the study in r²SCAN, with self-interaction taken out, traps its electron, and the hybrid binds it less than that study does, and by under 0.6 eV if at all, on a structure from that study. Whatever that state's energy, the charges +1 and −1 cross 4.57 eV above the valence-band top and 0.61 eV below the conduction-band bottom, so the donor level is at least that deep. The charge of −1 may not be stable at all, since the state at a charge of 0 may lie lower.", "Counting from the valence-band top, the study from r²SCAN's energies, in the same gap, has (+1/0) at 4.12 eV; (0/−1) unsettled at 5.06 eV. That study's energy at a charge of 0 isn't plain r²SCAN's, whose self-interaction tends to spread a carrier. The trapped electron's energy is taken from its orbital, as calculated in the same structure without that carrier. Not all of that study's levels are settled.", "At a charge of +1, it has 3 Al at 1.89 to 1.95 Å, where O had 3 Al at 1.75 to 1.79 Å. At a charge of −1, it has 3 Al at 2.22 to 2.43 Å and 1 O at 2.69 Å, where O had 3 Al at 1.75 to 1.79 Å and 1 O at 2.79 Å, and lies 1.7 Å off the site.", "With self-interaction taken out, the study in r²SCAN traps an electron 1.06 eV from the conduction-band bottom, at a charge of 0. Methods can differ by half an eV or more on such a carrier, even on one structure.", "These further numbers aren't settled. A state at a charge of 0 isn't counted, since a carrier is bound less than in r²SCAN with its self-interaction taken out. If it is counted, then by HSE06's own states, at +1, 0 and −1, the metastable (+1/0) lies 0.59 eV below the conduction-band bottom.", "HSE06 often makes so wide a gap too narrow, by a few tenths of an eV or, in the widest, by over 2 eV, so levels may lie further from one edge or both than is given, and one just inside the true gap may be missed."]}, "run_times": {"this_property": ["Our DFT code, r²SCAN single point (18 atoms, 48 k-points): 21 s on 4 vCPUs (Intel Xeon).", "Our DFT code, HSE06 single point with band energies (18 atoms, 32 k-points, bands at 2 k-points): 55 s on 16 vCPUs (Intel Xeon).", "Our DFT code, r²SCAN single point with band energies (18 atoms, 108 k-points, bands at 4 k-points): 9 s on 4 vCPUs (AMD EPYC).", "Our DFT code, r²SCAN DFPT Γ-point phonons, permittivity and Born charges with their ground state (18 atoms, 48 k-points, further k-points of its own for the field's response): 18 s on 16 vCPUs (AMD EPYC).", "pydefect, finite-size charge corrections, 16 runs: 2 to 3 s each on 4 vCPUs (AMD EPYC), summing to 41 s.", "Its runs, timed or not, include those on the perfect crystal, and the semilocal search for the defect's structures."]}}